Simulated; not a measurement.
{"formula": "PdIn", "space_group": "Pm-3m", "property": "relaxed structure and ground state", "method": {"name": "vdW-DF-cx", "program": "VASP 6.6.1", "in_general": "The crystal is relaxed with density functional theory in VASP, a plane-wave PAW code, using vdW-DF-cx, a nonlocal van der Waals functional, with spin. DFT starts from a learned potential's guess (PET-MAD or PET-OMat) where that lies near the starting structure, and from the starting structure too where the guess goes far. A few collinear magnetic orders are tried wherever a moment survives, and the relaxation keeps the starting symmetry unless such an order lowers it. All this is at 0 K, for perfectly ordered crystals, without zero-point energy, spin–orbit coupling or a Hubbard U. VASP gives the energies, forces and stresses, and our own optimiser moves the atoms and the cell, with the stress corrected for the finite cutoff."}, "structure": {"cell": {"a": 3.253}, "sites": [["Pd", "1a", 0, 0, 0], ["In", "1b", 0.5, 0.5, 0.5]], "relaxed_in": "vdW-DF-cx", "starting_structure": "a calculated one from the Materials Project", "before_relaxation": {"space_group": "Pm-3m", "cell": {"a": 3.272}, "sites": [["Pd", "1a", 0, 0, 0], ["In", "1b", 0.5, 0.5, 0.5]]}}, "values": {"volume_Å3_per_atom": 17.21, "density_g_per_cm3": 10.67, "formation_energy_eV_per_atom": -0.52, "band_gap_eV": 0.0, "magnetic_order": "none"}, "notes_on_the_results": {"notes": ["Relaxed PdIn: space group Pm-3m, 2 atoms in the primitive cell, 17.21 Å³ per atom, 10.67 g/cm³", "Neighbours: Pd has 8 In at 2.82 Å and 6 Pd at 3.25 Å. In has 8 Pd at 2.82 Å and 6 In at 3.25 Å.", "Formation energy: −0.520 eV per atom, from fcc Pd (space group Fm-3m) and tetragonal In (space group I4/mmm).", "Magnetism: no moments. No lower state came from starting with parallel spins.", "Band gap (vdW-DF-cx): none, so it is a metal. The density of states at the Fermi level, averaged over about 0.1 eV, is 0.35 per eV per atom."]}, "run_times": {"this_calculation": ["VASP, vdW-DF-cx single point, 3 runs (2 atoms, light settings): from 17 s (1,024 k-points) to 30 s (1,024 k-points, spin-polarised) on 16 vCPUs, summing to 66 s.", "The learned potential PET-OMat, finite-difference Hessian to precondition DFT's relaxation, 2 runs (2 atoms): 10 to 11 s each on 4 vCPUs (Intel Xeon).", "VASP, vdW-DF-cx relaxation, 2 runs (2 atoms, 3 steps): 40 s (1,372 k-points) and 69 s (3,456 k-points) on 16 vCPUs (AMD EPYC).", "VASP, vdW-DF-cx single point with band energies (2 atoms, 1,372 k-points, bands at 140 k-points): 34 s on 16 vCPUs (AMD EPYC).", "Together these used 57 vCPU-minutes."]}}